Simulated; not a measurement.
{"material": "amorphous Si₆₀Al₄₀ oxynitride with 11% N", "nominal_atomic_percent": {"Al": 14.78, "N": 6.94, "O": 56.11, "Si": 22.17}, "how_its_cells_were_made": "The learned potential PET-MAD-S 1.6 cooled 6 melts of about 101 atoms (starting temperature 4000 to 4200 K) at 88 to 93 K/ps, with its pressure corrected to DFT's, to 45% of their starting temperature, and then to 300 K in a few ps. VASP, in r²SCAN+rVV10 without spin, then relaxed each glass's atoms and volume at 0 K. Springs kept the hot anions from pairing. So fast a quench leaves more disorder than a real glass has, and the composition may really crystallise or unmix.", "cell": "Number 3 of 6. One cell's values scatter about the glass's.", "atoms_in_the_cell": {"Al": 15, "N": 7, "O": 58, "Si": 23}, "structure": {"method": "A learned potential's quench, last relaxed in r²SCAN+rVV10 by our DFT code.", "cubic_cell_side_angstrom": 11.241, "positions_angstrom": {"Al": [[0.77, 6.91, 10.96], [7.11, 3.67, 3.96], [7.52, 10.89, 5.1], [1.39, 4.62, 3.72], [8.93, 5.2, 10.87], [3.08, 6.28, 5.18], [9.2, 1.53, 6.49], [9.08, 0.82, 3.21], [3.13, 10.58, 8.86], [2.94, 5.7, 9.49], [9.59, 8.96, 9.93], [0.47, 10.64, 7.52], [1.31, 0.27, 2.78], [0.42, 8.97, 2.3], [6.8, 9.85, 9.34]], "N": [[1.01, 4.39, 1.91], [8.44, 9.37, 5.67], [4.33, 6.17, 6.36], [9.37, 3.97, 0.98], [3.62, 0.24, 7.18], [0.28, 1.41, 11.03], [9.14, 0.94, 1.19]], "O": [[8.57, 1.08, 4.92], [5.65, 3.97, 3.12], [3.16, 4.94, 3.87], [10.89, 1.59, 6.14], [5.98, 0.14, 5.62], [3.44, 4.48, 8.4], [1.91, 7.14, 9.38], [8.07, 2.46, 2.92], [6.71, 3.13, 5.53], [8.3, 9.15, 8.64], [1.83, 9.82, 3.08], [6.49, 8.11, 1.47], [2.25, 1.05, 1.58], [8.36, 7.59, 3.55], [4.84, 6.43, 2.63], [2.78, 7.77, 4.35], [2.39, 2.94, 11.02], [2.74, 0.41, 10.18], [7.47, 6.03, 0.06], [8.25, 10.4, 3.4], [10.48, 9.43, 7.59], [10.79, 3.19, 8.92], [0.92, 7.87, 1.12], [1.32, 10.48, 6.06], [10.32, 5.83, 2.86], [9.11, 1.49, 9.79], [6.33, 8.26, 10.15], [6.1, 4.48, 7.81], [1.59, 9.56, 8.48], [10.6, 4.89, 7.04], [8.67, 0.13, 7.36], [6.01, 1.83, 7.66], [10.6, 5.86, 0.14], [1.97, 1.07, 4.6], [0.11, 10.62, 1.63], [8.54, 3.07, 7.35], [8.19, 4.99, 4.13], [4.55, 6.49, 9.26], [4.21, 7.6, 0.33], [10.95, 1.02, 3.51], [3.71, 4.36, 1.42], [8.93, 5.01, 9.15], [10.13, 10.43, 10.58], [3.66, 10.31, 4.75], [4.06, 9.22, 9.44], [10.51, 8.98, 3.6], [9.99, 6.63, 5.29], [7.3, 2.33, 0.25], [8.72, 8.3, 0.01], [1.25, 5.74, 5.18], [5.91, 10.51, 8.09], [7.17, 10.97, 10.6], [0.59, 3.34, 4.48], [0.63, 7.25, 7.13], [2.03, 5.46, 10.98], [4.31, 9.02, 2.59], [0.16, 0.74, 8.47], [10.96, 7.88, 9.65]], "Si": [[9.71, 4.1, 8.13], [10.57, 0.19, 0.49], [8.94, 9.78, 7.21], [4.94, 7.78, 1.78], [8.06, 0.98, 10.94], [0.89, 8.07, 8.49], [9.15, 6.22, 3.94], [2.72, 11.18, 5.75], [8.98, 9.01, 4.07], [4.65, 5.28, 7.65], [10.68, 4.92, 1.54], [6.72, 3.17, 7.1], [7.32, 7.61, 0.19], [3.18, 9.16, 3.74], [0.46, 1.81, 4.79], [4.68, 7.91, 10.05], [2.25, 4.19, 0.77], [11.23, 6.11, 6.17], [5.36, 0.4, 7.09], [2.0, 1.36, 0.0], [8.48, 2.64, 1.36], [4.42, 4.88, 2.77], [10.74, 1.69, 9.54]]}}, "density": {"method": "The volume that VASP's r²SCAN+rVV10 gave after the learned potential's quench.", "known_error": "It was 4% from the measured density (root mean square) in 45 oxide glasses and dense films.", "g_per_cm3": 2.43}, "thermal_conductivity": {"method": "Calculated by the harmonic theory of Allen and Feldman, in r²SCAN+rVV10 without spin, by our plane-wave PAW DFT code. That relaxed the cell's atoms again at its volume, to 0.003 eV/Å, and found its force constants by perturbation theory, at 500 eV and Γ. They were interpolated to 4×4×4 wavevectors, with the long-ranged forces of the Born charges. A mode's diffusivity sums its couplings to the others by the heat flux, and we gave that sum's delta function a Gaussian's standard deviation of 1.5 meV, which is four spacings of the lower half of the modes. The modes have Bose–Einstein statistics, and the structure is frozen at every temperature. Anharmonicity, the long free paths of sound waves, any electrons' heat and a film's interfaces are left out.", "known_error": "It usually reads low, and it failed its check on films. For about 55 bulk oxide glasses at room temperature, it gave a median 0.8 of the measured value, and 0.65 to 1.1 for eight in ten. About a quarter of those were measured as diffusivities, which we multiplied by our own heat capacities. For 19 oxide and nitride films the median was 0.8 too, but that range was 0.5 to 1.6, and it predicted the changes between one laboratory's films no better than assuming none. In–Zn and In–Ga–Zn oxides read 0.45 to 0.75, and no oxide of Hf or Zr could be checked. Other temperatures are nearly unchecked, and the cold values can be much lower still, as Si₃N₄'s was at 100 K.", "at_300_k_w_per_m_k": 0.97, "along_x_y_and_z_at_300_k_w_per_m_k": [0.921, 0.947, 1.04], "by_temperature_w_per_m_k": {"100 K": 0.45, "150 K": 0.65, "200 K": 0.792, "250 K": 0.894, "300 K": 0.97, "400 K": 1.07, "500 K": 1.13, "600 K": 1.17}}, "dielectric_response": {"method": "Perturbation theory in r²SCAN+rVV10 by our DFT code, on a shifted 2×2×2 mesh, with the ions' part from the harmonic modes at Γ. One soft mode can dominate that part in a cell.", "known_error": "These weren't themselves checked against measurements. In 356 oxide cells both constants were a median 2% above those of a method in VASP, whose static constant erred by about 25% against measured oxides. That one was 1.6 to 1.8 times too high for five of nine films with much La or Zr, and only 0.4 to 0.6 of the four highest measured constants, those of Nb₂O₅, SrTa₂O₆, LaLuO₃ and a bismuth borate.", "electronic_dielectric_constant": 2.43, "static_dielectric_constant": 5.77, "mean_born_charges_e": {"Al": 2.7, "N": -1.94, "O": -1.7, "Si": 3.12}}, "run_times": ["r²SCAN+rVV10 relaxation, perturbation theory with a field and Allen–Feldman sums in our DFT code (103 atoms): 465 s on 16 vCPUs (AMD EPYC)."]}